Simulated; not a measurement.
{"formula": "Sc3RhZn8", "space_group": "R3m", "property": "optical response and colour of a metal", "method": {"name": "r²SCAN", "program": "dft", "known_error": "In our tests on 21 metals, its reflectance near 633 nm missed the measured one by 4 percentage points in the median, but by 19 to 28 in copper, TiN and AuAl₂, and in an earlier test by 38 in VN."}, "notes": ["The spectrum is that of independent particles, without local fields or spin–orbit coupling. The free electrons' damping isn't calculated, but taken as 0.1 eV. The transitions between bands are smeared by 0.1 eV, and their lifetimes, which would smooth peaks and dips, are left out.", "A reflectance is a flat surface's at normal incidence, and the colour is that of its mirror reflection in daylight. They and ε are means over polarisations. The film is free-standing and has that mean ε, and the sunlight is AM1.5G. The sphere is far smaller than the wavelength, and a value for a range is a mean over photon energy.", "The lowest plasmon is taken as the first energy at which ε₁ rises through zero with an ε₂ under 2, or under 5 if that zero is sharp. The strongest peak of energy loss can lie far higher. Over 8 eV ε₁ often grazes zero, so the plasmon can be many eV wide, and another zero could have counted. Its energy hasn't been tested against measurement."], "structure": {"cell": {"a": 5.071, "c": 25.118}, "sites": [["Sc", "3a", 0, 0, 0], ["Sc", "3a", 0, 0, 0.1253], ["Sc", "3a", 0, 0, 0.5137], ["Rh", "3a", 0, 0, 0.6232], ["Zn", "3a", 0, 0, 0.3153], ["Zn", "3a", 0, 0, 0.8168], ["Zn", "9b", 0.1669, 0.8331, 0.9011], ["Zn", "9b", 0.1681, 0.8319, 0.3975]], "relaxed_in": "r²SCAN", "starting_structure": "a calculated one from the Alexandria database"}, "values": {"unscreened_plasma_energy_of_free_electrons_eV": 2.56, "least_unscreened_plasma_energy_over_polarisations_eV": 1.67, "polarisation_of_plasmon_and_onset": "across c", "lowest_plasmon_eV": 13.63, "interband_onset_eV": null, "reflectance_percent": {"450 nm": 48, "550 nm": 52, "633 nm": 57, "650 nm": 57}, "permittivity_at_633_nm": {"ε1": -2.9, "ε2": 21}, "interband_ε2": {"0.5 eV": 83, "0.75 eV": 56, "1 eV": 36, "1.25 eV": 36, "1.5 eV": 25, "2 eV": 20, "3 eV": 14, "5 eV": 11}, "plasmonic_quality_−ε1/ε2_at_633_nm": 0.14, "colour_CIELAB": {"L*": 78, "a*": 2, "b*": 4, "C*": 5}, "sunlight_absorbed_by_an_opaque_piece_percent": 42, "daylight_through_a_10_nm_film_percent": 26, "width_of_hyperbolic_range_eV": 0.0, "absorption_of_a_small_sphere_in_water_um2_per_um3": {"400 to 700 nm": 16, "700 to 1350 nm": 5.2}, "mean_interband_ε2_from_800_to_2500_nm": 44}, "ground_state": {"method": "r²SCAN", "program": "dft", "energy_above_hull_meV_per_atom": 46, "magnetic_order": "none"}, "notes_on_the_results": {"notes": ["The free electrons' plasma energy is 2.56 eV (2.9 across c and 1.7 along c). The plasmon is given for light polarised across c, where the crystal conducts best. That polarisation's ε₁ first rises through zero at 1.12 eV, but with an ε₂ of 31 that is too damped to count as a plasmon. The lowest zero that is sharp, or has little loss, is the plasmon at 13.63 eV.", "Up to 8 eV, the mean ε₂ of the transitions between bands has a local peak of 12 at 5.1 eV. For light polarised across c, the ε₂ of the transitions between bands is already over 1 at 0.3 eV, the lowest energy that is looked at, so no onset is given. A clear window, in which it stays under 1 just above the plasmon, is looked for only where the plasmon lies under 5 eV.", "The absorption of a small sphere of it in water has no strong, clear peak between 0.5 and 5 eV, but rises to 44 μm² per μm³ by 5 eV. The sphere's plasmon needs ε₁ near −3.5 and a small ε₂.", "From 0.3 eV, the lowest energy that is looked at, to 1.11 eV, ε₁ is negative for one polarisation and positive for another, and that is the widest of several such stretches. But to count as hyperbolic it has to be larger in size than ε₂ in both, and no such range is 0.05 eV wide. Within that stretch it comes nearest at 0.48 eV, where ε is −30 + 96i across c and 33 + 87i along c."]}, "run_times": {"this_property": ["r²SCAN single point with independent-particle optics (12 atoms, 392 k-points, 153 bands, k·p interpolation between the k-points): 2.0 min on 4 vCPUs (AMD EPYC)."]}}